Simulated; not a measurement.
{"formula": "CrMnFeGa", "space_group": "I-4m2", "property": "optical response and colour of a metal", "method": {"name": "r²SCAN", "program": "dft", "known_error": "In our tests on 21 metals, its reflectance near 633 nm missed the measured one by 4 percentage points in the median, but by 19 to 28 in copper, TiN and AuAl₂, and in an earlier test by 38 in VN."}, "notes": ["The spectrum is that of independent particles, without local fields or spin–orbit coupling. The free electrons' damping isn't calculated, but taken as 0.1 eV. The transitions between bands are smeared by 0.1 eV, and their lifetimes, which would smooth peaks and dips, are left out.", "A reflectance is a flat surface's at normal incidence, and the colour is that of its mirror reflection in daylight. They and ε are means over polarisations. The film is free-standing and has that mean ε, and the sunlight is AM1.5G. The sphere is far smaller than the wavelength, and a value for a range is a mean over photon energy. The dip is the lowest clear local minimum from 390 to 750 nm, and its place is only rough.", "These are the figures of the magnetic order that is given, and can change much with that order. The plasma energy and colour can be far off if the moments are false.", "The lowest plasmon is taken as the first energy at which ε₁ rises through zero with an ε₂ under 2, or under 5 if that zero is sharp. The strongest peak of energy loss can lie far higher. Over 8 eV ε₁ often grazes zero, so the plasmon can be many eV wide, and another zero could have counted. Its energy hasn't been tested against measurement.", "The remaining notes are on the crystal's structure and ground state.", "r²SCAN puts the magnetic metals Cr, Fe and Co too low in energy beside many of their compounds, so one that has been made can seem unstable, most of all where that element is among its competing phases.", "r²SCAN can give a metal moments that are too large, or that the real one lacks, and can choose the wrong order."], "values": {"unscreened_plasma_energy_of_free_electrons_eV": 3.37, "least_unscreened_plasma_energy_over_polarisations_eV": 3.07, "polarisation_of_plasmon_and_onset": "across c", "lowest_plasmon_eV": 16.63, "interband_onset_eV": null, "reflectance_percent": {"450 nm": 47, "550 nm": 59, "633 nm": 60, "650 nm": 60}, "permittivity_at_633_nm": {"ε1": -1.7, "ε2": 29}, "dip_in_reflectance": {"wavelength_nm": 440, "reflectance_percent": 47}, "interband_ε2": {"0.5 eV": 42, "0.75 eV": 33, "1 eV": 29, "1.25 eV": 29, "1.5 eV": 31, "2 eV": 28, "3 eV": 15, "5 eV": 8.4}, "plasmonic_quality_−ε1/ε2_at_633_nm": 0.06, "colour_CIELAB": {"L*": 81, "a*": -1, "b*": 10, "C*": 10}, "sunlight_absorbed_by_an_opaque_piece_percent": 43, "daylight_through_a_10_nm_film_percent": 20, "width_of_hyperbolic_range_eV": 0.0, "absorption_of_a_small_sphere_in_water_um2_per_um3": {"400 to 700 nm": 14, "700 to 1350 nm": 4.0}, "mean_interband_ε2_from_800_to_2500_nm": 31}, "structure": {"cell": {"a": 3.771, "c": 7.476}, "sites": [["Cr", "2a", 0, 0, 0], ["Mn", "2c", 0, 0.5, 0.25], ["Fe", "2d", 0, 0.5, 0.75], ["Ga", "2b", 0, 0, 0.5]], "relaxed_in": "r²SCAN", "starting_structure": "a calculated one from the Open Quantum Materials Database"}, "ground_state": {"method": "r²SCAN", "program": "dft", "energy_above_hull_meV_per_atom": 87, "magnetic_order": "ferrimagnetic"}, "notes_on_the_results": {"notes": ["The free electrons' plasma energy is 3.37 eV (3.5 across c and 3.1 along c). The plasmon is given for light polarised across c, where the crystal conducts best. That polarisation's ε₁ first rises through zero at 0.84 eV, but with an ε₂ of 31 that is too damped to count as a plasmon. The lowest zero that is sharp, or has little loss, is the plasmon at 16.63 eV.", "Up to 8 eV, the mean ε₂ of the transitions between bands has a local peak of 6.5 at 7.0 eV. For light polarised across c, the ε₂ of the transitions between bands is already over 1 at 0.3 eV, the lowest energy that is looked at, so no onset is given. A clear window, in which it stays under 1 just above the plasmon, is looked for only where the plasmon lies under 5 eV.", "At 633 nm, by axis, ε is 1.5 + 26i across c and −8.0 + 36i along c. Depending on the polarisation, it reflects 57% across c and 67% along c, a contrast of 10 points.", "The absorption of a small sphere of it in water has no strong, clear peak between 0.5 and 5 eV, but rises to 62 μm² per μm³ by 5 eV. The sphere's plasmon needs ε₁ near −3.5 and a small ε₂.", "From 2.95 eV to 3.45 eV, ε₁ is negative for one polarisation and positive for another, and that is the widest of several such stretches. But to count as hyperbolic it has to be larger in size than ε₂ in both, and no such range is 0.05 eV wide. Within that stretch it comes nearest at 3.12 eV, where ε is 2.8 + 15i across c and −2.0 + 14i along c.", "The remaining notes are on the crystal's structure and ground state.", "The crystal's relaxation began in space group F-43m with 4 atoms in the primitive cell, and didn't keep that symmetry."]}, "run_times": {"this_property": ["r²SCAN single point with independent-particle optics (4 atoms, 3,888 k-points, 972-point k-mesh for the optics, 64 bands, k·p interpolation between the k-points, spin-polarised): 2.4 min on 4 vCPUs (AMD EPYC)."]}}